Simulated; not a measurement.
{"film": "amorphous Ga₂O₃", "defect": "one added H", "method": "Plane-wave PAW DFT in VASP 6.6.1, with the potentials In_d, Ga_d_GW, Zn, O and H, at 450 eV, in a periodic amorphous cell of about 72 metal atoms, made self-consistent at the one k-point (¼, ¼, ¼). Each run begins with a rough one in PBEsol, which in a charged cell gives a BRMIX warning, as it starts from neutral atoms. Every run is a single point at a structure that r²SCAN relaxed in our DFT code, in a cell that a learned potential had quenched. A defect's structure is a minimum from a search about one site. It needn't be the lowest there, nor its charge the stable one. The cell has one defect for about 100 O, and a uniform background cancels any charge. Its O are matched to the perfect film's by the least movement, which also names any vacant site, and a distance from the defect is from the nearest of that site and its H. r²SCAN and LAK are meta-GGAs, and HSE06 is a screened hybrid. A shift is a core electron's binding energy, as XPS sees it, less its element's mean in the perfect cell. An initial-state shift has no hole, and is that of the depth of r²SCAN's 1s level, for the metals too. A shift with the hole comes from the cost in total energy of taking an electron from one atom's O 1s, In 3d, Ga 2p or Zn 2p shell and out of the cell, while the valence electrons relax, without spin, and the atoms and the other core electrons are held. That cost less the 1s level's depth is set against its mean over eight O, or two atoms of that metal, drawn at random from the perfect cell, and the difference is added to the initial-state shift. A defect's cell is aligned with the perfect one on the levels of the half of the atoms that lie furthest from the defect. The atoms described are any hydroxyl's O, the nearest metal to any H on metal and, where electrons are trapped, the nearby metal or pair of metals whose spheres gain most s electrons in r²SCAN. Beside an H, those must also match the metals that hold the electrons in our DFT code. If that leaves no O or no metal, the most changed one is added, which is that within 4 Å whose 1s level the defect moves most, up or down. In, Ga and Zn count as bonded to O within 2.65, 2.35 and 2.5 Å, and to H within 2.45, 2.2 and 2.25, and H to O within 1.3.", "film's_making": "The film is modelled by 8 cubic, periodic and stoichiometric cells of 180 atoms, with no surface and no hydrogen of their own. A learned potential cooled each from a melt, at 10 K/ps from 1,900 to 700 K, at no pressure. r²SCAN relaxed the cells to zero pressure, though a cube keeps a shear stress of about 1 GPa, and aged them: it put a vacancy (neutral, and +2) or a proton at each O, or a hydride beside each metal atom, relaxed, undid that and relaxed again, and kept any form that was over 0.04 eV lower with no O–O or metal–metal bond. A wider search can still find lower ones. A sputtered or ALD film isn't made so, and its structure may differ.", "known_errors": "An initial-state shift can have the wrong sign beside a defect: in our first 450 or so defects, r²SCAN's hole added 0.4 to 1.0 eV at a hydroxyl, and took 0.3 to 1.0 eV from a metal with trapped electrons, 0.2 ± 0.1 from a hydride's metal and 0.1 ± 0.2 from an O beside a vacancy. Beside a charged defect that was alone, with no free carriers, the shifts would be roughly 0.2 eV higher for each positive charge and lower for each negative one, which can be 100% of them, and that isn't added. The few drawn atoms leave the zero of the shifts with a hole unsure by about 0.04 eV, or 8% of a shift of 0.5 eV. In five defects' cells, a cutoff of 600 eV or four k-points moved r²SCAN's shifts by at most 0.01 eV, or 2% of their mean size. Between gases, such shifts were within about 5% of those of PySCF with all electrons, though each metal had only two or three gases. No larger cell was tried, and no second code has repeated a film.", "lab_check": "Against hydroxyls' measured O 1s shifts in eight crystalline hydroxides and oxyhydroxides, r²SCAN's were 14% (0.16 eV) off on average, mostly too small, which passes our bar of 25%. LAK's and HSE06's were 12% off. In amorphous InGaZnO₄, ZnGa₂O₄ and ZnAl₂O₄, seven separations of O 1s from a metal's line, less the same in that metal's own oxide, were 92% (0.23 eV) off in r²SCAN, which misses that bar, though the sources themselves scatter by 0.1 to 0.3 eV. The shifts of metal–metal bonds in GaSe and InSe had the right sign and were 33% too small, but are too few for a test. No shift at a vacancy or a hydride was checked.", "series": "XPS shifts: added H atoms in amorphous Ga₂O₃", "cell": {"name": "cell 5, site 165", "atoms_with_no_defect": "Ga72 O108", "side_Å": 12.87, "film's_density_g/cm³": 5.26}, "charge": "+1", "hydrogen_is": "a hydroxyl", "atoms_within_4_Å_of_the_defect_or_described_below,_by_their_numbers_in_this_cell,_xyz_in_Å": "H 180: 0.00 0.00 0.00; O 160: -0.25 0.85 -0.41; Ga 22: -1.63 0.32 -1.60; O 115: 1.27 0.23 2.01; O 165: -0.92 -2.18 0.44; O 119: 1.52 -1.90 -0.50; Ga 39: 0.78 1.99 1.56; Ga 69: 1.20 1.70 -1.66; Ga 2: 2.18 -1.20 1.16; O 126: -0.85 -1.26 -2.32; O 86: 2.03 2.04 0.01; Ga 41: -0.06 -2.64 -1.24; O 106: -2.93 -0.41 -0.44; O 95: 1.74 -0.03 -2.61; O 177: -0.93 1.47 2.61; O 163: -0.42 1.34 -2.98; Ga 20: -2.80 -2.17 0.32; O 94: 3.53 -0.45 0.00; O 78: -0.51 3.37 1.11; Ga 71: 2.95 -1.28 -1.60; Ga 42: -0.98 -0.09 3.54; Ga 4: -0.35 -3.15 1.96; O 143: 1.46 -2.72 2.11; Ga 34: 0.07 -0.39 -3.75; O 123: -3.13 2.06 0.47; O 93: -1.39 -1.82 3.09; O 132: 0.38 3.44 -1.70; Ga 6: -2.09 2.67 1.86; Ga 57: 3.74 1.37 0.15", "atoms": [{"line": "O 1s of atom 160", "is": "a hydroxyl's O", "neighbours_(and_how_many_O_each_metal_has)": "Ga at 1.90 Å (5 O), Ga at 2.10 Å (6 O); H at 0.973 Å", "from_the_defect_Å": 0.97, "in_the_perfect_film": "Ga at 1.81 Å (4 O), Ga at 1.94 Å (6 O), Ga at 2.00 Å (6 O)", "moved_from_there_Å": 0.28, "initial-state_shift_in_r²SCAN_eV": 0.8, "of_which_the_change_from_the_perfect_film_eV": 1.53, "shift_with_the_hole_eV": {"r²SCAN": 1.3, "LAK": 1.45, "HSE06": 1.31}}, {"line": "Ga 2p of atom 69", "is": "the most changed metal within 4 Å", "neighbours": "O at 1.90, 1.93, 2.04, 2.05, 2.10 and 2.12 Å; nearest metal Ga at 2.87 Å", "from_the_defect_Å": 2.66, "in_the_perfect_film": "O at 1.91, 1.94, 1.98, 2.05, 2.09 and 2.10 Å; nearest metal Ga at 2.82 Å", "moved_from_there_Å": 0.05, "initial-state_shift_in_r²SCAN_eV": 0.37, "of_which_the_change_from_the_perfect_film_eV": 0.55, "shift_with_the_hole_eV": {"r²SCAN": 0.34, "LAK": 0.41, "HSE06": 0.34}}], "other_atoms_within_4_Å": {"columns": "the atom (and its neighbours), its distance from the defect in Å, its initial-state shift in r²SCAN, and the change in that from the perfect film, in eV", "rows": ["Ga 22 (5 O, was 4 O) 2.31 0.17 0.32", "O 115 (Ga3) 2.39 -0.29 0.12", "O 165 (Ga3) 2.41 -0.43 0.20", "O 119 (Ga3) 2.48 -0.57 0.14", "Ga 39 (5 O, was 6 O) 2.64 0.17 0.35", "Ga 2 (5 O) 2.75 -0.15 0.12", "O 126 (Ga3) 2.77 -0.07 0.04", "O 86 (Ga3) 2.88 0.04 0.38", "Ga 41 (5 O) 2.92 -0.36 0.12", "O 106 (Ga4) 2.99 -0.19 0.17", "O 95 (Ga4) 3.14 0.44 0.22", "O 177 (Ga3) 3.14 0.13 0.12", "O 163 (Ga4, was Ga3) 3.30 0.49 0.43", "Ga 20 (5 O) 3.56 -0.54 0.10", "O 94 (Ga3) 3.56 -0.06 0.12", "O 78 (Ga3) 3.59 0.23 0.13", "Ga 71 (5 O) 3.60 -0.33 0.13", "Ga 42 (4 O) 3.67 -0.03 0.01", "Ga 4 (5 O) 3.73 -0.07 0.10", "O 143 (Ga3) 3.74 0.04 0.08", "Ga 34 (5 O) 3.77 0.32 0.14", "O 123 (Ga3) 3.78 0.13 0.14", "O 93 (Ga3) 3.85 -0.02 0.04", "O 132 (Ga3) 3.86 0.16 0.26", "Ga 6 (4 O) 3.87 0.23 0.06", "Ga 57 (4 O) 3.99 0.08 0.19"]}, "initial-state_shifts_in_r²SCAN_of_the_cell's_107_O_other_than_a_hydroxyl's": {"mean_change_from_the_perfect_film_of_the_15_within_4_Å_eV": 0.17, "greatest_eV": {"here": 1.31, "at_the_same_sites_in_the_perfect_film": 1.3}, "number_over_+0.8_eV": {"here": 2, "at_the_same_sites_in_the_perfect_film": 1}}, "rough_addition_to_the_shifts_beside_the_defect_if_it_were_alone,_with_no_background_or_free_carriers,_as_a_point_charge_in_the_film's_calculated_static_permittivity_eV": 0.23, "mean_seconds_for_one_hole_on_16_vCPUs,_with_the_last_two_starting_from_r²SCAN's_orbitals": {"the start in PBEsol": 308, "r²SCAN": 440, "LAK": 448, "HSE06": 3297}, "run_times": ["r²SCAN ground state, with core levels and field gradients, in VASP, 2 runs (180 to 181 atoms): 598 to 764 s each on 16 vCPUs (AMD EPYC).", "single points with a core hole in r²SCAN, then LAK, then HSE06, in VASP, 2 runs (181 atoms): 3,785 to 5,206 s each on 16 vCPUs (AMD EPYC).", "LAK ground state, with core levels and field gradients, in VASP (181 atoms): 1,156 s on 16 vCPUs (AMD EPYC).", "HSE06 ground state, with core levels and field gradients, in VASP (181 atoms): 4,455 s on 16 vCPUs (AMD EPYC)."]}